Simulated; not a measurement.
{"formula": "Tb3WO6(BO3)", "space_group": "P6_3", "property": "phonon spectrum", "method": {"name": "harmonic phonons by finite displacements in r²SCAN", "program": "Our DFT code for the forces and phonopy 4.13 for the interpolation, with our own scripts for the force constants and sums", "known_error": "In our tests of r²SCAN on insulators without moments, the highest optical frequency at Γ, without any longitudinal shift, was typically 1.3% from the measured one (91 crystals) and the entropy at 298 K 1.2% (62), with nine in ten within about 6 and 4%, but one soft polar mode was 30% too low."}, "notes": ["The force constants are from frozen waves at 4 distinct wavevectors, on a superlattice that is at least 10 Å across.", "The LO–TO splitting is from Born charges and ε∞ found by perturbation theory in our DFT code with r²SCAN.", "The optical frequencies at Γ are without the shift of the longitudinal modes.", "The sums over the modes are given whether or not the crystal survives to each temperature, and leave out anharmonicity and thermal expansion.", "The sums also lack the part of the 4f electrons that are held in the core.", "An instability between the calculated wavevectors could be missed, as could a weak one to a uniform strain.", "The Debye temperature is that of a Debye spectrum with the same mean frequency, and can lie far from the usual one, which rests on the sound waves.", "The dispersion's lines are in the reciprocal axes of the conventional cell, and run from Γ up to the wave that doubles the primitive cell. A point with * is interpolated, which is least sure for the lowest branches, and can make a real mode imaginary. At ζ = 0 the longitudinal modes have their shift for that direction.", "Our tests of these vibrations against measurement had no crystal with a partly filled 4f shell in the core.", "The values leave out spin–orbit coupling.", "The remaining notes are on the crystal's structure and ground state.", "Tb is calculated as trivalent, with its 4f electrons held in the core, so their moment and levels are left out. Its PAW file is pslibrary's, regenerated with an added f projector that was set by agreement with VASP.", "Tb's filled 4f level can really lie above the anions' bands, and narrow the gap greatly.", "The gap in r²SCAN is usually too narrow, unless a real 4f level lies inside it.", "The ground state's values with spin–orbit coupling are our DFT code's without it, plus the changes that VASP finds in r²SCAN, since our DFT code can't add it with our PAW files that hold 4f electrons in the core."], "values": {"has_imaginary_modes": false, "highest_frequency_cm-1": 1379, "optical_frequencies_at_gamma_cm-1": [93, 96, 97, 97, 98, 98, 105, 112, 112, 122, 122, 127, 131, 137, 137, 154, 159, 159, 179, 179, 186, 189, 213, 213, 214, 214, 232, 255, 256, 256, 262, 262, 265, 268, 301, 301, 301, 301, 306, 312, 320, 320, 376, 376, 378, 394, 398, 405, 405, 442, 442, 499, 499, 504, 504, 549, 562, 562, 569, 569, 574, 581, 601, 601, 606, 617, 617, 675, 696, 696, 708, 708, 789, 835, 841, 950, 961, 1288, 1288, 1341, 1341], "highest_longitudinal_frequency_at_gamma_cm-1": 1379, "frequencies_at_zone_boundary_cm-1": {"M": [57, 60, 62, 65, 85, 88, 91, 99, 101, 106, 109, 110, 116, 117, 126, 137, 140, 146, 154, 155, 169, 174, 177, 186, 197, 199, 226, 227, 237, 239, 240, 250, 254, 264, 270, 272, 277, 286, 286, 295, 303, 309, 310, 314, 340, 377, 380, 382, 394, 395, 405, 442, 447, 462, 502, 511, 518, 526, 551, 556, 558, 565, 569, 573, 590, 590, 608, 618, 624, 624, 675, 678, 688, 717, 770, 789, 837, 839, 950, 961, 1287, 1289, 1343, 1374], "A": [71, 71, 84, 84, 91, 91, 99, 99, 104, 104, 113, 113, 127, 127, 134, 134, 140, 140, 173, 173, 174, 174, 192, 192, 204, 204, 209, 209, 219, 219, 241, 241, 244, 244, 265, 265, 307, 307, 318, 318, 328, 328, 338, 338, 345, 345, 351, 351, 411, 411, 429, 429, 473, 473, 488, 488, 516, 516, 555, 555, 555, 555, 568, 568, 606, 606, 616, 616, 638, 638, 670, 670, 716, 716, 753, 753, 848, 848, 955, 955, 1310, 1310, 1310, 1310], "L": [72, 72, 80, 80, 92, 92, 100, 100, 101, 101, 115, 115, 123, 123, 143, 143, 148, 148, 166, 166, 172, 172, 183, 183, 204, 204, 221, 221, 228, 228, 244, 244, 247, 247, 253, 253, 302, 302, 317, 317, 321, 321, 338, 338, 345, 345, 357, 357, 418, 418, 427, 427, 460, 460, 499, 499, 512, 512, 550, 550, 564, 564, 568, 568, 598, 598, 610, 610, 640, 640, 687, 687, 703, 703, 755, 755, 845, 845, 955, 955, 1311, 1311, 1314, 1314]}, "dispersion_cm-1": {"(ζ, 0, 0)": {"ζ = 0": [0, 0, 0, 93, 96, 97, 97, 98, 99, 105, 112, 112, 122, 125, 127, 131, 137, 137, 154, 159, 170, 179, 179, 186, 189, 213, 214, 214, 231, 232, 255, 256, 256, 262, 265, 268, 269, 301, 301, 301, 306, 310, 312, 320, 342, 376, 376, 378, 394, 398, 405, 442, 442, 465, 499, 504, 504, 533, 549, 562, 562, 569, 569, 574, 581, 601, 601, 606, 617, 626, 675, 696, 696, 708, 770, 789, 835, 841, 950, 961, 1288, 1288, 1341, 1379], "ζ = 1/4*": [30, 33, 56, 83, 86, 90, 94, 100, 101, 105, 111, 114, 116, 118, 124, 134, 138, 148, 155, 163, 164, 173, 176, 187, 191, 209, 219, 221, 231, 235, 250, 251, 258, 262, 267, 270, 273, 291, 297, 298, 304, 306, 312, 317, 341, 376, 378, 380, 394, 397, 405, 442, 444, 464, 499, 507, 511, 529, 553, 558, 559, 566, 571, 576, 582, 597, 607, 610, 618, 626, 675, 688, 691, 713, 770, 789, 835, 840, 950, 961, 1287, 1288, 1342, 1376], "ζ = 1/2": [57, 60, 62, 65, 85, 88, 91, 99, 101, 106, 109, 110, 116, 117, 126, 137, 140, 146, 154, 155, 169, 174, 177, 186, 197, 199, 226, 227, 237, 239, 240, 250, 254, 264, 270, 272, 277, 286, 286, 295, 303, 309, 310, 314, 340, 377, 380, 382, 394, 395, 405, 442, 447, 462, 502, 511, 518, 526, 551, 556, 558, 565, 569, 573, 590, 590, 608, 618, 624, 624, 675, 678, 688, 717, 770, 789, 837, 839, 950, 961, 1287, 1289, 1343, 1374]}, "(ζ, ζ, 0)": {"ζ = 0": [0, 0, 0, 93, 96, 97, 97, 98, 99, 105, 112, 112, 122, 125, 127, 131, 137, 137, 154, 159, 170, 179, 179, 186, 189, 213, 214, 214, 231, 232, 255, 256, 256, 262, 265, 268, 269, 301, 301, 301, 306, 310, 312, 320, 342, 376, 376, 378, 394, 398, 405, 442, 442, 465, 499, 504, 504, 533, 549, 562, 562, 569, 569, 574, 581, 601, 601, 606, 617, 626, 675, 696, 696, 708, 770, 789, 835, 841, 950, 961, 1288, 1288, 1341, 1379], "ζ = 1/3*": [60, 60, 67, 68, 68, 73, 101, 104, 105, 105, 111, 111, 120, 125, 125, 135, 135, 149, 149, 153, 165, 176, 176, 184, 202, 209, 209, 234, 234, 238, 248, 248, 254, 264, 267, 267, 277, 286, 286, 294, 304, 304, 310, 327, 327, 379, 379, 383, 394, 394, 407, 441, 455, 455, 509, 514, 514, 526, 550, 557, 557, 563, 563, 581, 589, 589, 614, 614, 626, 626, 668, 675, 702, 702, 773, 789, 838, 838, 950, 961, 1288, 1288, 1359, 1359], "ζ = 1/2": [57, 60, 62, 65, 85, 88, 91, 99, 101, 106, 109, 110, 116, 117, 126, 137, 140, 146, 154, 155, 169, 174, 177, 186, 197, 199, 226, 227, 237, 239, 240, 250, 254, 264, 270, 272, 277, 286, 286, 295, 303, 309, 310, 314, 340, 377, 380, 382, 394, 395, 405, 442, 447, 462, 502, 511, 518, 526, 551, 556, 558, 565, 569, 573, 590, 590, 608, 618, 624, 624, 675, 678, 688, 717, 770, 789, 837, 839, 950, 961, 1287, 1289, 1343, 1374]}, "(0, 0, ζ)": {"ζ = 0": [0, 0, 0, 93, 96, 97, 97, 98, 98, 105, 112, 112, 122, 122, 127, 132, 137, 137, 159, 159, 173, 179, 179, 186, 193, 213, 213, 214, 214, 236, 255, 256, 256, 262, 262, 265, 290, 301, 301, 301, 301, 306, 314, 320, 320, 376, 376, 378, 398, 405, 405, 442, 442, 488, 499, 499, 504, 504, 556, 562, 562, 569, 569, 581, 601, 601, 606, 617, 617, 628, 696, 696, 708, 708, 720, 789, 835, 864, 950, 962, 1288, 1288, 1341, 1341], "ζ = 1/4*": [41, 44, 81, 88, 88, 95, 97, 100, 101, 108, 111, 112, 122, 129, 130, 135, 135, 139, 165, 171, 174, 174, 182, 191, 192, 202, 208, 215, 222, 237, 241, 242, 254, 256, 258, 280, 297, 300, 307, 311, 313, 316, 317, 321, 346, 361, 365, 368, 408, 412, 429, 430, 439, 486, 488, 496, 498, 529, 553, 553, 566, 567, 567, 569, 600, 611, 614, 616, 619, 637, 667, 693, 713, 716, 728, 780, 838, 859, 952, 960, 1294, 1294, 1331, 1331], "ζ = 1/2": [71, 71, 84, 84, 91, 91, 99, 99, 104, 104, 113, 113, 127, 127, 134, 134, 140, 140, 173, 173, 174, 174, 192, 192, 204, 204, 209, 209, 219, 219, 241, 241, 244, 244, 265, 265, 307, 307, 318, 318, 328, 328, 338, 338, 345, 345, 351, 351, 411, 411, 429, 429, 473, 473, 488, 488, 516, 516, 555, 555, 555, 555, 568, 568, 606, 606, 616, 616, 638, 638, 670, 670, 716, 716, 753, 753, 848, 848, 955, 955, 1310, 1310, 1310, 1310]}}, "density_of_states": {"bin_width_cm-1": 100, "percent_of_modes": [9, 20, 16, 12, 8, 12, 8, 4, 2, 2, 0, 0, 2, 3]}, "mean_frequency_cm-1": 411, "mean_frequency_by_element_cm-1": {"Tb": 136, "W": 203, "B": 922, "O": 468}, "debye_temperature_of_the_mean_frequency_K": 788, "widest_gap_cm-1": 325, "branch_groups": [{"branches": 48, "range_cm-1": [0, 383], "kinetic_energy_percent": {"O": 50, "Tb": 37, "W": 11}}, {"branches": 10, "range_cm-1": [394, 533], "kinetic_energy_percent": {"O": 93}}, {"branches": 12, "range_cm-1": [549, 641], "kinetic_energy_percent": {"O": 95}}, {"branches": 6, "range_cm-1": [663, 789], "kinetic_energy_percent": {"O": 71, "B": 26}}, {"branches": 2, "range_cm-1": [835, 864], "kinetic_energy_percent": {"O": 99}}, {"branches": 2, "range_cm-1": [950, 962], "kinetic_energy_percent": {"O": 100}}, {"branches": 4, "range_cm-1": [1287, 1379], "kinetic_energy_percent": {"B": 73, "O": 27}}], "zero_point_energy_meV_per_atom": 76.3, "vibrational_free_energy_meV_per_atom": {"50 K": 76, "100 K": 74, "200 K": 65, "298 K": 48, "600 K": -37, "1000 K": -203}, "vibrational_entropy_J_per_K_mol_atoms": {"50 K": 1.5, "100 K": 5.2, "200 K": 12.9, "298 K": 19.4, "600 K": 33.7, "1000 K": 45.6}, "isochoric_heat_capacity_J_per_K_mol_atoms": {"50 K": 3.3, "100 K": 8.0, "200 K": 14.4, "298 K": 18.0, "600 K": 22.4, "1000 K": 23.9}, "isochoric_specific_heat_at_298_K_J_per_g_K": 0.309, "mean_on_site_force_constant_N_per_m": {"Tb": 220, "W": 693, "B": 652, "O": 261}, "rms_displacement_along_one_axis_at_298_K_Å": {"Tb": 0.066, "W": 0.057, "B": 0.071, "O": 0.082}, "rms_displacement_along_one_axis_at_0_K_Å": {"Tb": 0.031, "W": 0.026, "B": 0.051, "O": 0.055}, "rms_displacement_by_axis_at_298_K_Å": {"Tb": {"c": 0.065, "perpendicular to c": 0.067}, "W": {"c": 0.055, "perpendicular to c": 0.058}, "B": {"c": 0.073, "perpendicular to c": 0.07}, "O": {"c": 0.082, "perpendicular to c": 0.083}}}, "structure": {"cell": {"a": 8.478, "c": 5.363}, "sites": [["Tb", "6c", 0.0833, 0.358, 0], ["W", "2b", "1/3", "2/3", 0.458], ["B", "2a", 0, 0, 0.3368], ["O", "6c", 0.0523, 0.181, 0.3462], ["O", "6c", 0.1337, 0.619, 0.2245], ["O", "6c", 0.1977, 0.7315, 0.6653]], "relaxed_in": "r²SCAN", "starting_structure": "a calculated one from the Materials Project"}, "ground_state": {"method": "r²SCAN", "program": "our DFT code", "energy_above_hull_meV_per_atom": 3, "magnetic_order_without_4f_moments": "none"}, "notes_on_the_results": {"notes": ["The zone's boundary is listed only where a wave doubles the cell. The softest mode there has 61% of its kinetic energy on Tb, 22% on O and 14% on W, and moves the atoms mostly along c."]}, "run_times": {"this_property": ["Our DFT code, r²SCAN single point (28 atoms, 72 k-points): 32 s on 4 vCPUs (AMD EPYC).", "Our DFT code, r²SCAN single point, 126 runs: from 14 s (28 atoms, 72 k-points) to 40 s (56 atoms, 36 k-points) on 16 vCPUs (AMD EPYC), summing to 60 min.", "Our DFT code, r²SCAN DFPT permittivity and Born charges with their ground state (28 atoms, 45 k-points): 2.3 min on 16 vCPUs (AMD EPYC).", "phonopy, phonon spectrum and thermal properties from given force constants (28 atoms): 8 s on 4 vCPUs (AMD EPYC).", "phonopy, phonon density of states from given force constants (28 atoms): 4 s on 4 vCPUs (AMD EPYC).", "phonopy, phonon dispersion from given force constants (28 atoms): 2 s on 4 vCPUs (AMD EPYC).", "Together these used 17 vCPU-hours."]}}